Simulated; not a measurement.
{"formula": "Sr2Mn3Bi2O2", "space_group": "I4/mmm", "property": "plasma frequency and Fermi velocity", "method": {"name": "r²SCAN", "program": "The DFT code and BoltzTraP2 26.3.1", "known_error": "In our tests on 28 metals, its plasma frequencies missed the measured ones by 13% in the median and were mostly too high, most of all in the magnets Fe and FeSn, at 1.7 and 2.6 times the measured."}, "notes": ["BoltzTraP2 interpolated the bands from 12992 irreducible k-points. The sums over the Fermi surface are at 300 K, without spin–orbit coupling, averaged over magnetic domains. The plasma frequency is Drude's, unscreened. All electrons are taken to have one mean free path λ, which isn't calculated. Correlations that make electrons heavier are left out.", "These are the figures of the magnetic order that is given, and can change much with that order.", "The remaining notes are on the crystal's structure and ground state.", "r²SCAN can give a metal moments that are too large, or that the real one lacks, and can choose the wrong order.", "r²SCAN's large moments on Mn made several metals' volumes over 5% too large in our tests."], "caution": "Some of these results are doubtful; see the notes after them.", "structure": {"cell": {"a": 4.264, "c": 20.61}, "sites": [["Sr", "4e", 0, 0, 0.4226], ["Mn", "2a", 0, 0, 0], ["Mn", "4d", 0, 0.5, 0.25], ["Bi", "4e", 0, 0, 0.1623], ["O", "4c", 0, 0.5, 0]], "relaxed_in": "r²SCAN", "starting_structure": "a calculated one from the Materials Project"}, "values": {"plasma_frequency_eV": 1.01, "rms_fermi_velocity_1e5_m_per_s": 2.0, "resistivity_times_mean_free_path_1e-16_ohm_m2": 126, "lowest_plasma_frequency_eV": 0.18, "highest_plasma_frequency_eV": 1.24, "resistivity_times_mean_free_path_along_best_axis_1e-16_ohm_m2": 86.1, "resistivity_times_mean_free_path_along_worst_axis_1e-16_ohm_m2": null}, "ground_state": {"method": "r²SCAN", "program": "dft", "energy_above_hull_meV_per_atom": 4, "magnetic_order": "antiferromagnetic"}, "notes_on_the_results": {"notes": ["The plasma frequency is 1.24 eV in the ab plane and 0.18 along c, with a root mean square of 1.01.", "The resistivity times λ is 86.1 × 10⁻¹⁶ Ω m² in the ab plane and 1800 along c, with a harmonic mean of 126. A product of over 999 isn't given as a value, since it is only rough, and the k-mesh's noise can make it far too low.", "A plasma frequency under 0.2 eV may be mostly the k-mesh's noise.", "In this method it has few carriers, whose number rests on a slight overlap of the bands, so these figures are only rough.", "The remaining notes are on the crystal's structure and ground state.", "In its magnetic order, a distortion strains the crystal by up to 0.3%, which is averaged out in the structure that is given.", "The ground state's bands, in r²SCAN, touch or overlap only slightly, and that functional can close a real gap."]}, "run_times": {"this_property": ["r²SCAN single point with band energies, 49 runs (18 atoms, 252 k-points, spin-polarised): from 35 s (bands at 55 k-points) to 1.9 min (bands at 519 k-points) on 16 vCPUs (AMD EPYC), summing to 67 min.", "BoltzTraP2, band interpolation and Boltzmann transport, 5 runs (18 atoms, 10 bands): from 3 s (55 irreducible k-points) to 19 s (1,792 irreducible k-points) on 4 vCPUs (AMD EPYC), summing to 33 s.", "BoltzTraP2, band interpolation and Boltzmann transport, 2 runs (18 atoms, 10 bands): 74 s (4,730 irreducible k-points) and 8.7 min (12,992 irreducible k-points) on 32 vCPUs.", "Together these used 23 vCPU-hours."]}}